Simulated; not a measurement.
{"formula": "Sr2ScTaO6", "space_group": "P2_1/c", "property": "point defect", "of": {"defect": "N on O's site", "site": ["O", "4e", 0.3153, 0.2299, 0.0316]}, "method": {"name": "DD-RSH-CAM supercell at one k-point, with the atoms held where r²SCAN left them after a search in PBEsol, and corrected for its size", "program": "VASP 6.6.1, with our DFT code for the band gap and the permittivities, and pydefect 0.10.1 for the correction", "known_error": "Four deep acceptors' levels were 0.4 to 1.2 eV deeper than measured."}, "notes": ["Each charge's spin was chosen at a k-point that splits degenerate levels, and in PBEsol unless another came close there, so a higher one may be the true one. Only the nearest neighbours are listed, so longer bonds may be left out.", "The remaining notes are on the crystal's structure and ground state.", "In a wide-gap oxide of Ti, V, Nb, Ta, Mo or W, the gap in r²SCAN is typically 0 to 15% below the measured edge of absorption, by our tests."], "caution": "Some of these results are doubtful; see the notes after them.", "structure": {"cell": {"a": 5.703, "b": 5.704, "c": 9.862, "beta": 125.28}, "sites": [["Sr", "4e", 0.2539, 0.0201, 0.7499], ["Sc", "2a", 0, 0, 0], ["Ta", "2d", 0.5, 0, 0.5], ["O", "4e", 0.197, 0.0098, 0.2569], ["O", "4e", 0.2619, 0.7173, 0.0309], ["O", "4e", 0.3153, 0.2299, 0.0316]], "relaxed_in": "r²SCAN", "starting_structure": "a calculated one from the Materials Project"}, "values": {"host_band_gap_eV": 6.43, "stable_charges": [3, 2, 0, -1], "further_charges_may_be_stable": true, "transition_levels": [{"charges": "+3/+2", "above_valence_band_eV": 1.78, "below_conduction_band_eV": 4.65}, {"charges": "+2/0", "above_valence_band_eV": 2.61, "below_conduction_band_eV": 3.82}, {"charges": "0/-1", "above_valence_band_eV": 2.9, "below_conduction_band_eV": 3.53}]}, "ground_state": {"method": "r²SCAN", "program": "our DFT code", "energy_above_hull_meV_per_atom": 0, "magnetic_order": "none"}, "notes_on_the_results": {"notes": ["Charges from +3 to −1 were calculated, in a supercell of 80 atoms whose images lie 11.4 Å apart. There, at one mean-value k-point, away from Γ, VASP relaxed 20 defect structures with PBEsol, and then, with r²SCAN, the best at each charge that the defect held. A relaxation stops, often at its first step in the second functional, once it is predicted to gain under 4 meV more in the first or 8 meV in the second, and that gain is counted. One that runs out of steps may have up to 50 meV left. The size correction (after Kumagai and Oba) uses a static permittivity of 30 to 36 by axis. Of three sites it is on the one that is lowest at a charge of −1, by 0.01 and 0.04 eV in PBEsol. Its other charges were started only there, and on another site its levels may differ.", "VASP then ran DD-RSH-CAM on five of the defect's structures and on the perfect cell, with the atoms held. Those are the states that were stable in r²SCAN or might become so, and the hybrid hasn't tested any other charge. The valence-band top is the perfect cell's highest level, moved by r²SCAN's step from its k-point to the true top, and the gap of 6.4 eV is DD-RSH-CAM's by our DFT code. These values leave out spin–orbit coupling, which narrows the ground state's gap by 0.06 eV. DD-RSH-CAM's share of exact exchange falls from 100% at short range to 23% at long range, which is the inverse of the crystal's electronic permittivity, and is half way between at 0.3 Å. Where a band edge is made of d levels whose shell isn't full, DD-RSH-CAM's gap can be far too wide: by 1 to 3 eV in the monoxides from MnO to NiO (Liu et al., 2020, J. Phys.: Condens. Matter 32, 015502). In our tests it is 0.7 eV too wide in TiO₂, whose shell is empty, and in LiCoO₂, whose cobalt has no moment, it is 6.5 eV where HSE06 gives 4.2.", "As the Fermi level rises through the gap, the defect's charge goes from +3 to +2, then 0, then −1. (+3/+2) lies 1.78 eV above the valence-band top and 4.65 eV below the conduction-band bottom. (+2/0) lies 2.61 eV above the valence-band top and 3.82 eV below the conduction-band bottom. It takes more than one electron at once, but there the charge +1 lies 0.03 eV higher, so near that a negative U isn't shown. (0/−1) lies 2.90 eV above the valence-band top and 3.53 eV below the conduction-band bottom.", "Counting from the valence-band top, the study from r²SCAN's energies, in HSE06's gap of 5.1 eV, has (+3/+2) at 1.02 eV; (+2/0) at 1.65 eV; (0/−1) at 1.96 eV. That puts (+3/+2) 4.07 eV, (+2/0) 3.45 eV and (0/−1) 3.13 eV below HSE06's conduction-band bottom.", "At a charge of −1, it has 1 Ta at 1.89 Å, 1 Sc at 2.08 Å and 1 Sr at 2.60 Å, where O had 1 Ta at 1.99 Å, 1 Sc at 2.10 Å and 1 Sr at 2.57 Å. At a charge of 0, with one unpaired electron and 71% of the atoms' spin on one N, it has 1 Ta at 2.04 Å, 1 Sc at 2.15 Å and 1 Sr at 2.65 Å, where O had 1 Ta at 1.99 Å, 1 Sc at 2.10 Å and 1 Sr at 2.57 Å. At a charge of +2, with one unpaired electron and 66% of the atoms' spin on one N, it has 1 O at 1.40 Å and 1 Ta at 2.12 Å, where O had 1 Ta at 1.99 Å, 1 Sc at 2.10 Å and 1 Sr at 2.57 Å (of which 1 Sr is now 3.09 Å away and 1 Sc is now 2.32 Å away), and lies 0.6 Å off the site, and one O atom has moved 0.9 Å towards the defect's site. At a charge of +3, with two unpaired electrons and 83% of the atoms' spin on one N and one O, it has 1 O at 1.30 Å, where O had 1 Ta at 1.99 Å, 1 Sc at 2.10 Å and 1 Sr at 2.57 Å (of which 1 Sr is now 3.32 Å away, 1 Sc is now 2.39 Å away and 1 Ta is now 2.29 Å away), and lies 0.8 Å off the site, and one O atom has moved 0.9 Å towards the defect's site.", "At a charge of +3, DD-RSH-CAM leaves a force of 1.9 eV/Å, net of any in the perfect cell, on an atom, so that state might gain up to some tenths of an eV by relaxing."]}, "run_times": {"this_property": ["Our DFT code, r²SCAN DFPT permittivity and Born charges with their ground state (20 atoms, 36 k-points, further k-points of its own for the field's response): 13 s on 16 vCPUs (AMD EPYC).", "Our DFT code, RPA@r²SCAN dielectric matrix at one q-point with its ground state (20 atoms, 2 k-points, 1,093 empty bands, 150 eV screening cutoff): 19 s on 16 vCPUs (AMD EPYC).", "Our DFT code, DD-RSH-CAM single point (20 atoms, 24 k-points): 35 s on 16 vCPUs (AMD EPYC).", "Our DFT code, DD-RSH-CAM's screened stand-in single point with band energies (20 atoms, 24 k-points, bands at 3 k-points): 1.8 min on 16 vCPUs (Intel Xeon).", "Our DFT code, r²SCAN single point (20 atoms, 36 k-points): 6 s on 4 vCPUs (Intel Xeon 6975P-C).", "Our DFT code, HSE06 single point with band energies (20 atoms, 24 k-points, bands at 3 k-points): 56 s on 16 vCPUs (AMD EPYC).", "Our DFT code, r²SCAN single point with band energies (20 atoms, 80 k-points, bands at 4 k-points): 27 s on 4 vCPUs (Intel Xeon).", "Our DFT code, r²SCAN DFPT Γ-point phonons, permittivity and Born charges with their ground state (20 atoms, 36 k-points, further k-points of its own for the field's response): 39 s on 16 vCPUs (AMD EPYC).", "pydefect, finite-size charge corrections, 26 runs: 2 to 4 s each on 4 vCPUs, summing to 55 s.", "Its runs, timed or not, include those on the perfect crystal, and the semilocal search for the defect's structures."]}}